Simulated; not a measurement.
{"formula": "CuInSe2", "space_group": "I-42m", "property": "infrared spectrum", "method": {"name": "r²SCAN+rVV10, from the harmonic vibrations at Γ and the Born charges, with the response to a field in r²SCAN", "program": "dft", "known_error": "In our tests of r²SCAN on 200 measured infrared and Raman lines of 41 crystals, half of the frequencies were within 1.6% and nine in ten within 7%, soft ones worst, but no intensity was compared with a measurement."}, "notes": ["By symmetry, the optical modes are 3A1 + 2B1, seen in Raman spectra alone; 3B2 + 6E, seen in both Raman and infrared spectra; and A2, seen in neither.", "Only a few kinds of bond are examined in naming a mode's motion, so it may also stretch others.", "The lines are at their harmonic, transverse frequencies. Stability away from Γ wasn't calculated. Intensities are areas, averaged over directions and for a mole of the formula as it's written. A relative one has the largest as 100, and is null where symmetry forbids the line. Brackets give the direction of the field that is absorbed. Only the main shares of the kinetic energy are given.", "The remaining notes are on the crystal's structure and ground state.", "r²SCAN+rVV10 puts Cu's and Ag's filled d levels too high, so such a compound's gap is typically 0.6 to 1.1 eV too narrow, and can close."], "values": {"infrared_active_lines": 9, "strongest_line_cm-1": 185, "its_intensity_km_per_mol": 251, "total_intensity_km_per_mol": 442, "highest_polar_longitudinal_frequency_cm-1": 306, "lines": [{"frequency_cm-1": 47, "symmetry": "E (⊥ c)", "relative_intensity": 7, "raman_active": true, "kinetic_energy": "Se 54%, Cu 30%, In 16%", "motion": "shifts CuSe₂ groups"}, {"frequency_cm-1": 54, "symmetry": "B1", "relative_intensity": null, "raman_active": true, "kinetic_energy": "In 65%, Se 35%"}, {"frequency_cm-1": 62, "symmetry": "B2 (∥ c)", "relative_intensity": 6, "raman_active": true, "kinetic_energy": "Cu 80%", "motion": "bends CuSe₂ groups"}, {"frequency_cm-1": 73, "symmetry": "E (⊥ c)", "relative_intensity": 1, "raman_active": true, "kinetic_energy": "Cu 70%, In 21%", "motion": "turns CuSe₂ groups"}, {"frequency_cm-1": 82, "symmetry": "E (⊥ c)", "relative_intensity": 0, "raman_active": true, "kinetic_energy": "In 46%, Se 43%"}, {"frequency_cm-1": 148, "symmetry": "A1", "relative_intensity": null, "raman_active": true, "kinetic_energy": "Cu 98%", "motion": "bends CuSe₂ groups"}, {"frequency_cm-1": 162, "symmetry": "A1", "relative_intensity": null, "raman_active": true, "kinetic_energy": "Se 99%", "motion": "shifts CuSe₂ groups"}, {"frequency_cm-1": 173, "symmetry": "A2", "relative_intensity": null, "raman_active": false, "kinetic_energy": "Se 100%", "motion": "turns CuSe₂ groups"}, {"frequency_cm-1": 185, "symmetry": "E (⊥ c)", "relative_intensity": 100, "raman_active": true, "kinetic_energy": "Se 64%, In 36%", "motion": "stretches In–Se"}, {"frequency_cm-1": 187, "symmetry": "E (⊥ c)", "relative_intensity": 15, "raman_active": true, "kinetic_energy": "Se 52%, In 47%", "motion": "stretches In–Se"}, {"frequency_cm-1": 191, "symmetry": "A1", "relative_intensity": null, "raman_active": true, "kinetic_energy": "Se 99%", "motion": "stretches Cu–Se symmetrically"}, {"frequency_cm-1": 192, "symmetry": "B2 (∥ c)", "relative_intensity": 12, "raman_active": true, "kinetic_energy": "Se 90%", "motion": "stretches Cu–Se symmetrically"}, {"frequency_cm-1": 207, "symmetry": "B1", "relative_intensity": null, "raman_active": true, "kinetic_energy": "Se 65%, In 35%", "motion": "turns CuSe₂ groups"}, {"frequency_cm-1": 220, "symmetry": "B2 (∥ c)", "relative_intensity": 27, "raman_active": true, "kinetic_energy": "Se 51%, In 49%", "motion": "stretches In–Se"}, {"frequency_cm-1": 305, "symmetry": "E (⊥ c)", "relative_intensity": 7, "raman_active": true, "kinetic_energy": "Cu 69%, Se 31%", "motion": "stretches Cu–Se antisymmetrically"}]}, "structure": {"cell": {"a": 5.754, "c": 12.373}, "sites": [["Cu", "4e", 0, 0, 0.1001], ["In", "4d", 0, 0.5, 0.25], ["Se", "8i", 0.2231, 0.2231, 0.3831]], "relaxed_in": "r²SCAN+rVV10", "starting_structure": "a calculated one from the Open Quantum Materials Database"}, "ground_state": {"method": "r²SCAN+rVV10", "program": "dft", "energy_above_hull_meV_per_atom": 92, "magnetic_order": "none"}, "notes_on_the_results": {"notes": ["The Born charges, as means over directions and each element's atoms, are 0.54 for Cu, 2.74 for In and −1.64 for Se. A line's dipole needn't follow from the mean Born charges, since their principal values run from 0.19 to 0.86 for Cu and from −2.40 to −0.88 for Se.", "The remaining notes are on the crystal's structure and ground state.", "The crystal lies 92 meV per atom above another structure of this formula, a measured one (COD 1563481) in space group I-42d."]}, "run_times": {"this_property": ["r²SCAN+rVV10 finite-difference Γ-point phonons with their ground state (8 atoms, 75 k-points): 35 s on 16 vCPUs (AMD EPYC).", "r²SCAN DFPT permittivity and Born charges with their ground state (8 atoms, 75 k-points, further k-points of its own for the field's response): 64 s on 4 vCPUs (AMD EPYC).", "Together these used 14 vCPU-minutes."]}}